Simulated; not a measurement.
{"formula": "LiI", "space_group": "Fm-3m", "property": "the optical frequencies, with the atoms that move in each", "method": {"name": "lattice dynamics at Γ, starting from the crystal as relaxed in BLYP", "program": "our DFT code", "run_in": "BLYP", "as_run": ["Our DFT code calculated the vibrations at Γ by perturbation theory in BLYP, for the relaxed crystal."], "by_quantity": ["highest phonon at Γ without LO–TO splitting: BLYP; negative for an imaginary frequency, though too near zero to be told from a real one"], "in_general": "The harmonic frequencies at the zone centre of the primitive cell are calculated in the ground state's own method and magnetic order, for a metal or an insulator. They leave out the longitudinal shift, anharmonicity and the rest of the zone, so they can't show that a crystal is stable. Against 15 or more crystals' measurements, r²SCAN's and HSE06's highest frequency was typically 2 or 3% off, more if soft. Our DFT code gives the force constants, or VASP the forces on displaced atoms, from which our own scripts take them. The scripts impose the crystal's symmetry and the acoustic sum rule, and find the modes."}, "notes": ["Our DFT code calculated the vibrations at Γ by perturbation theory in BLYP, for the relaxed crystal."], "caution": "Some of these results are doubtful; see the notes after them.", "structure": {"cell": {"a": 6.177}, "sites": [["Li", "4a", 0, 0, 0], ["I", "4b", 0.5, 0.5, 0.5]], "relaxed_in": "BLYP", "starting_structure": "a measured one from the Crystallography Open Database"}, "values": {"lowest_optical_vibration_at_Γ_in_cm⁻¹": -29, "highest_vibration_at_Γ_without_the_longitudinal_shift_in_cm⁻¹": -29}, "notes_on_the_results": {"notes": ["Optical vibrations at Γ in cm⁻¹: 29i (×3). Its kinetic energy is 95% Li. In a polar crystal these are the transverse frequencies.", "The lowest frequency is too near zero to tell whether the crystal would distort, since for such a vibration a real one under 47 cm⁻¹ can't be told from an imaginary one.", "With an imaginary vibration, no element's frequency in step with its copies is given, nor the root mean square of all."], "on_the_method": {"caveats": ["The lowest frequency is too near zero to tell whether the crystal would distort, since for such a vibration a real one under 47 cm⁻¹ can't be told from an imaginary one."]}}, "run_times": {"this_calculation": ["Our DFT code, BLYP DFPT Γ-point phonons with their ground state (2 atoms, 6×6×6 k-mesh): 3 s on 4 vCPUs (Intel Xeon)."]}}